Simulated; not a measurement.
{"step": "AlCpCl* → Al(Cp)* + Cl*", "abbreviations": {"Cp": "cyclopentadienyl, C5H5"}, "face": "θ-CuAl₂(001)", "about": "Part of a network of reactions for the thermal atomic layer deposition of CuAl2 on itself. The slab was cut from the crystal at rev-vdW-DF2's lattice (a = 6.044, c = 4.870 Å), and is 7.1 Å thick, with its lowest 55% of atoms held and Al outermost. In rev-vdW-DF2 it had the lowest surface energy of 29 endings of 9 low-index faces that aren't polar, each in its smallest cell, at chemical potentials midway between those of the film's equilibria with its two neighbouring solids. In rev-vdW-DF2's tests of this slab with Cl, CO and an adatom, a finer k-mesh than the energies' moved an energy of adsorption by up to 0.07 eV (5.8%), a wider cell (where the site was the same) by 0.02 eV (1.8%), and more held layers by 0.10 eV (8.0%), where the percentages are of those energies' mean size. The film is taken to be this form of the crystal, though it may grow in another, or be amorphous.", "method": "Plane-wave PAW DFT in our DFT code. rev-vdW-DF2 made the structures and vibrations, from starts that learned potentials proposed, and r²SCAN+rVV10, optB88-vdW and RPBE are single points on those structures. optB88-vdW is close kin to rev-vdW-DF2, so their agreement shows little, and RPBE has no dispersion, so it binds large fragments too weakly. A star marks what is adsorbed. Each fragment is alone in its cell on a clean face, where a film that grows is crowded and rough. Energies are electronic, with no zero-point energy unless they say so. The slab is Al64Cu24, with its lowest 48 atoms held, in a cell of 1.46 nm² by 25 Å, with a dipole correction. Its k-mesh is 3×3 for structures and 3×3 for energies, which are extrapolated from a Gaussian smearing of 0.2 eV. Each energy had a search for lower electronic states. rev-vdW-DF2's also tested for a magnet, and the other methods have spin only where it found one. Wavenumbers are with the slab held still, so by the reduced mass the stretch of a bond to one of its atoms is too low, by up to about half where that atom is much the lighter. Reactants and products are each at their lowest found, and apart, from runs that aren't among those timed here. Atoms count as bonded within 1.22 times the sum of their covalent radii plus 0.1 Å, and hollows of different stacking aren't told apart.", "search": "The learned potential PET-MAD began 18 scans and 40 guesses with the bonds half made, and refined the lowest, which it also tried at 24 other places. Another learned potential climbed from 32 copies of the lowest tops. DFT tried 3 of the lowest paths, and a lower one may exist. Moves between sites and conformers are taken to be faster than the step. One calculator jumped between all these structures, which is the likely cause of any warning on its trajectory's energy.", "known_errors": ["Against 15 barriers of small molecules on Ru, Rh, Ir and NiAl, derived from measurements (three are those of functionals that match molecular beams, one of them RPBE), the mean absolute error was 0.41 eV (46% of the mean size) in rev-vdW-DF2, 0.50 (55%) in r²SCAN+rVV10, 0.35 (39%) in optB88-vdW and 0.16 (18%) in RPBE. On average rev-vdW-DF2 put the 7 from the gas 0.56 eV (77%) too low, the 5 splittings on the surface 0.29 eV (31%) too low and the 3 recombinations 0.28 eV (22%) too high. In rev-vdW-DF2, 29 differences between them of over 0.2 eV (0.87 on average) were 58% off, and 86% had the right sign. So rev-vdW-DF2 missed our pass mark (0.2 eV and 25%, with differences under 50% off and 85% right in sign). RPBE met it. Trends between faces are barely tested. No measured case had a halogen, a precursor or a large ligand, or was on Mo or a silicide.", "In all 26 whole reactions that were checked against tabulated enthalpies (of metal halides, carbonyls and RuO₄), all four methods put the way from the gaseous precursor to the film too far uphill, by a mean 1.6 to 1.9 eV a molecule (47% to 57% of the mean size). Their spread doesn't show this error, and how it's shared among the steps is unknown.", "A random 162 steps were searched again on PET-MAD alone, about three times as hard and from another seed. In rev-vdW-DF2 its top was over 0.1 eV lower (about 14% of a typical barrier) in 24, and that much higher in 11. Only 10 of the lower ones were converged saddles that lead to the products, and those were at most 0.5 eV lower.", "As a test of the program alone, VASP made r²SCAN+rVV10 single points on the same structures for 1099 steps of smaller fragments without spin. Its barriers differed from our DFT code's by a mean 0.004 eV (0.6% of their mean size), and by at most 0.03."], "outcome": "The top is a saddle that was converged on DFT's forces, with a negative curvature along its mode. DFT relaxations from its two sides gave the structures before and after it. Those could stop at 0.05 eV/Å, so either may be a shelf and no true minimum.", "top_above_the_reactants_eV": {"r²SCAN+rVV10": 0.46, "optB88-vdW": 0.55, "RPBE": 0.92}, "reaction_energy_eV": {"rev-vdW-DF2": 0.16, "r²SCAN+rVV10": 0.19, "optB88-vdW": 0.15, "RPBE": -0.02, "range": "0.21 eV, 162% of their mean size (0.04 eV without RPBE)", "signs": "too near zero to tell"}, "rates": {"about": "By transition-state theory, at kT/h over the highest in free energy of the top and the two sides, with no tunnelling, diffusion or count of equivalent paths. Where two fragments meet, a constant is per site, and is to be multiplied by both coverages. The adsorbate's atoms vibrate harmonically on a rigid slab, with imaginary modes and those under 50 cm⁻¹ raised to that, which understates the entropy of what is loosely bound.", "°C": [200, 300, 400], "forward": {"rev-vdW-DF2_zero_point_change_to_the_top_eV": -0.07, "rev-vdW-DF2_prefactor_over_the_top_at_300_°C_per_s": "6.8e+10", "log10_rate_constant_per_s": {"rev-vdW-DF2": [5.9, 6.7, 7.3], "r²SCAN+rVV10": [6.7, 7.4, 7.9], "optB88-vdW": [5.7, 6.6, 7.2], "RPBE": [1.8, 3.4, 4.5], "range": [4.9, 4.0, 3.4], "range_without_RPBE": [1.0, 0.8, 0.7]}}, "backward": {"rev-vdW-DF2_zero_point_change_to_the_top_eV": -0.07, "rev-vdW-DF2_prefactor_over_the_top_at_300_°C_per_s": "2.8e+10", "log10_rate_constant_per_s": {"rev-vdW-DF2": [7.2, 7.7, 8.1], "r²SCAN+rVV10": [8.3, 8.6, 8.9], "optB88-vdW": [7.0, 7.5, 8.0], "RPBE": [1.2, 2.8, 3.9], "range": [7.1, 5.8, 5.0], "range_without_RPBE": [1.3, 1.1, 0.9]}}}, "in_rev-vdW-DF2": {"apart": {"AlCpCl*": "Al to 3 Al; Cl to 1 Al", "Al(Cp)*": "Al to 3 Al", "Cl*": "Cl to 1 Al"}, "along_the_path": {"before": {"eV_against_the_top_on_the_structures_mesh": -0.27, "parting_Al1–Cl12_Å": 2.4, "bonded": "Al to 4 Al and 1 Cu; C to 1 Al (×2); Cl to 1 Al"}, "top": {"eV_against_the_top_on_the_structures_mesh": 0.0, "parting_Al1–Cl12_Å": 2.59, "bonded": "Al to 3 Al and 1 Cu; C to 1 Al (×2); Cl to 1 Al"}, "after": {"eV_against_the_top_on_the_structures_mesh": -0.24, "parting_Al1–Cl12_Å": 4.17, "bonded": "Al to 4 Al and 1 Cu; C to 1 Al (×2); Cl to 1 Al"}}, "at_the_top": {"bonds_to_the_slab_Å": {"Al1–Al(s)": [2.56, 2.59, 3.1], "Al1–Cu(s)": [2.69], "C6–Al(s)": [2.0], "C8–Al(s)": [2.1], "Cl12–Al(s)": [2.41]}, "own_bonds_Å": {"Al1–C4": 2.06, "C2–C4": 1.48, "C4–C6": 1.56, "C6–C8": 1.57, "C2–C10": 1.37, "C8–C10": 1.49, "Al1–Cl12": 2.59}, "bader_charge_e": "not given, as its basins were doubtful", "work_function_eV": {"clean": 4.06, "with_it": 3.96}, "d_band_centre_of_the_bonded_atoms_when_clean_eV": -3.8, "largest_move_of_a_slab_atom_Å": 0.72, "wavenumbers_cm-1": "48i 74 84 117 129 176 198 224 234 247 316 425 530 583 704 747 766 816 847 891 912 956 974 981 1007 1088 1124 1193 1202 1321 1486 2880 2909 2960 3066 3085", "structure_Å": "Al1 0.00 0.00 1.54; C2 1.83 -1.92 2.74; H3 2.58 -1.23 3.13; C4 0.38 -1.64 2.73; H5 0.01 -1.39 3.74; C6 -0.25 -2.93 2.12; H7 -1.03 -3.35 2.77; C8 0.92 -3.96 1.90; H9 0.82 -4.86 2.54; C10 2.13 -3.18 2.29; H11 3.14 -3.61 2.31; Cl12 -0.82 2.26 2.50; Cu(s) 0.43 -0.96 -0.94; Al(s) 1.60 1.24 -0.03; Al(s) -2.04 -0.09 -0.06; Al(s) -1.02 -2.65 0.29; Al(s) 1.28 -4.83 0.02; Al(s) -0.56 2.95 0.21"}}, "run_times": ["a search for a fragment's poses with the learned potential PET-MAD (100 atoms): 641 s on 16 vCPUs (AMD EPYC).", "a search for a step's saddles with the learned potential PET-MAD (100 atoms): 1,657 s on 16 vCPUs (Intel Xeon).", "rev-vdW-DF2 search for a saddle and its ends in our DFT code, with the learned potential PET-MAD choosing the steps, 2 runs (100 atoms): 800 to 1,904 s each on 16 vCPUs (AMD EPYC, Intel Xeon).", "rev-vdW-DF2 relaxation of a slab in our DFT code (88 atoms): 45 s on 16 vCPUs (AMD EPYC).", "rev-vdW-DF2 single point on a slab in our DFT code, with a search for lower electronic states, 3 runs (88 to 100 atoms): 29 to 243 s each on 16 vCPUs (AMD EPYC).", "r²SCAN+rVV10 single point on a slab in our DFT code, with a search for lower electronic states, 2 runs (88 to 100 atoms): 112 to 240 s each on 16 vCPUs (AMD EPYC, Intel Xeon).", "optB88-vdW single point on a slab in our DFT code, with a search for lower electronic states, 2 runs (88 to 100 atoms): 32 to 56 s each on 16 vCPUs (AMD EPYC).", "RPBE single point on a slab in our DFT code, with a search for lower electronic states, 2 runs (88 to 100 atoms): 34 to 86 s each on 16 vCPUs (AMD EPYC, Intel Xeon).", "searches for saddles and their ends with a learned potential, and not DFT (100 atoms): 10 s on one shared H100.", "rev-vdW-DF2 force constants of an adsorbate by finite differences in our DFT code, 2 runs (100 atoms): 784 to 799 s each on 16 vCPUs (AMD EPYC)."]}